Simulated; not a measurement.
{"formula": "Pd(AsF6)2", "space_group": "P-1", "property": "electronic permittivity and Born charges", "method": {"name": "HSE06 perturbation theory, with the ions held, on the structure from r²SCAN+rVV10, in its magnetic order", "program": "dft", "known_error": "In our tests of HSE06 on 15 magnetic insulators, beside four in which it gave no value or didn't finish, the electronic permittivity was typically 6% from the measured one, and no crystal's mean error was much over 10%, except in two compounds of Eu, whose values were 20 and 51% too high, but no tested crystal was made of layers or chains or had a moment on a 4d or 5d metal."}, "notes": ["The indices and the reflectance, at normal incidence, hold well below the gap and above the vibrations, and the polarisability is by Clausius and Mossotti's relation. A single permittivity is a mean over directions, and the single index and the reflectance follow from the mean electronic permittivity. The principal indices are listed lowest first, and the birefringence is their spread.", "Tensors have x along a and y in the plane of a and b, and a Born tensor is that of the atom at its site's listed position, with a row for each direction of the field. An element's sites are numbered in the structure's order.", "The structure's stability wasn't tested in HSE06.", "The remaining notes are on the crystal's structure and ground state.", "Without a U, the gap in r²SCAN+rVV10 of a compound with moments on an open d shell can be several times too narrow.", "r²SCAN+rVV10 can choose the wrong magnetic order, or give one to a crystal that really has none."], "structure": {"cell": {"a": 4.863, "b": 5.332, "c": 8.384, "alpha": 105.23, "beta": 90.36, "gamma": 117.65}, "sites": [["Pd", "1a", 0, 0, 0], ["As", "2i", 0.2461, 0.487, 0.7352], ["F", "2i", -0.0205, 0.2812, 0.8583], ["F", "2i", 0.0201, 0.732, 0.4386], ["F", "2i", 0.0623, 0.716, 0.7803], ["F", "2i", 0.4203, 0.2711, 0.721], ["F", "2i", 0.4872, 0.2767, 0.357], ["F", "2i", 0.5082, 0.2775, 0.0643]], "relaxed_in": "r²SCAN+rVV10", "starting_structure": "a calculated one from the Materials Cloud three-dimensional crystals database, as copied in the data set Massive Atomic Diversity"}, "values": {"electronic_permittivity": 2.26, "refractive_index": 1.5, "principal_refractive_indices": [1.489, 1.504, 1.519], "birefringence": 0.03, "reflectance_below_the_gap": 0.041, "electronic_polarisability_Å3_per_formula_unit": 13.0, "electronic_permittivity_tensor": [[2.26, 0, -0.01], [0, 2.31, 0.01], [-0.01, 0.01, 2.22]], "born_charges_e": [{"site": "Pd", "mean": 2.44, "tensor": [[2.49, 0.03, -0.21], [-0.07, 2.69, 0.07], [0.15, 0.05, 2.16]]}, {"site": "As", "mean": 4.23, "tensor": [[4.2, -0.11, 0.35], [0.1, 4.27, 0.01], [-0.34, 0.02, 4.21]]}, {"site": "F1", "mean": -1.04, "tensor": [[-0.68, -0.07, 0.04], [-0.17, -1.54, 0.68], [0.12, 0.54, -0.91]]}, {"site": "F2", "mean": -0.79, "tensor": [[-0.67, -0.03, -0.16], [-0.06, -0.65, -0.09], [-0.17, -0.17, -1.05]]}, {"site": "F3", "mean": -1.07, "tensor": [[-1.37, 0.57, 0.42], [0.53, -0.93, -0.32], [0.48, -0.31, -0.89]]}, {"site": "F4", "mean": -0.76, "tensor": [[-0.88, 0.19, -0.03], [0.19, -0.79, 0.02], [0.04, -0.01, -0.62]]}, {"site": "F5", "mean": -0.77, "tensor": [[-0.72, -0.17, 0.04], [-0.15, -0.84, 0.11], [0.13, 0.19, -0.76]]}, {"site": "F6", "mean": -1.02, "tensor": [[-1.12, -0.39, -0.56], [-0.4, -0.88, -0.44], [-0.33, -0.3, -1.05]]}]}, "ground_state": {"method": "r²SCAN+rVV10", "program": "dft", "energy_above_hull_meV_per_atom": 0, "magnetic_order": "antiferromagnetic"}, "notes_on_the_results": {"notes": ["Light that passes straight through the layers has indices of 1.504 and 1.519, which differ by 0.015."]}, "run_times": {"this_property": ["HSE06 single point (30 atoms, 12 k-points, spin-polarised): 52 s on 16 vCPUs (AMD EPYC).", "HSE06 DFPT permittivity and Born charges with their ground state (30 atoms, 12 k-points, spin-polarised): 15 min on 32 vCPUs (AMD EPYC).", "Together these used 8.3 vCPU-hours."]}}